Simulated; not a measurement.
{"formula": "Sb2OSeS", "space_group": "C2/m", "property": "Seebeck coefficient against doping and temperature", "of": {"carriers": "electrons"}, "method": {"name": "Boltzmann equation at a constant relaxation time, on HSE06's bands with spin–orbit coupling, as our own script fitted them to its levels and r²SCAN's", "program": "The DFT code and BoltzTraP2 26.3.1", "known_error": "In our only tests with gaps over 1 eV in r²SCAN, on three oxides and TiCoSb, whose gaps reach 2.2 eV, it fell short of all 14 measured coefficients, typically by a third. Our checks add no k-points between the lines that a note describes, so a value can occasionally be off by several times what they show, above all where many bands cross near an edge, as in a supercell."}, "notes": ["Each mass is that of one parabolic band with as many electrons and the same conductivity or Seebeck coefficient.", "While one sign of carrier conducts, the coefficient depends on how the relaxation time changes with energy, and not on its length. The second set of values has scattering in proportion to the density of states, which in doped crystals missed measurements by more, nearly always falling short, and sometimes had the wrong sign.", "The highest power factor is sought among the dopings of 10¹⁷ to 10²¹ per cm³ that give the coefficient the carriers' own sign, and leave the Fermi level within 0.5 eV of the gap.", "Doping only moves the Fermi level in the static crystal's bands, which is crude at 10²¹ per cm³. Phonon drag and polarons are left out, and whether the crystal can be so doped or so heated isn't calculated.", "The remaining notes are on the crystal's structure and ground state.", "The gap in r²SCAN+rVV10 is typically 20 to 30% too narrow, by our tests."], "caution": "Some of these results are doubtful; see the notes after them.", "structure": {"cell": {"a": 11.244, "b": 4.07, "c": 10.275, "beta": 103.62}, "sites": [["Sb", "4i", 0.1147, 0, 0.388], ["Sb", "4i", 0.2014, 0, 0.8669], ["O", "4i", 0.2554, 0, 0.0689], ["Se", "4i", 0.4171, 0, 0.808], ["S", "4i", 0.3355, 0, 0.4125]], "relaxed_in": "r²SCAN+rVV10", "starting_structure": "a calculated one, made by putting other elements into a structure from the Materials Project or the Crystallography Open Database and relaxing it with the learned potential PET-OMat"}, "values": {"net_doping_per_cm3": [1e+18, 1e+19, 1e+20, 1e+21], "seebeck_coefficient_microvolt_per_K": {"300 K": [-473, -282, -121, -17], "600 K": [-572, -376, -188, -37], "900 K": [-619, -421, -227, -58]}, "seebeck_coefficient_with_scattering_by_density_of_states_microvolt_per_K": {"300 K": [-388, -201, -83, -14], "600 K": [-514, -320, -153, -25], "900 K": [-579, -383, -199, -36]}, "seebeck_coefficient_by_axis_microvolt_per_K": {"best conducting": {"300 K": [-478, -287, -124, -15], "600 K": [-575, -378, -189, -33], "900 K": [-619, -421, -226, -51]}, "second": {"300 K": [-456, -265, -103, -34], "600 K": [-558, -362, -179, -75], "900 K": [-624, -427, -240, -116]}, "third": {"300 K": [-388, -192, null, null], "600 K": [null, null, null, null], "900 K": [null, null, null, null]}}, "conductivity_over_relaxation_time_1e18_per_ohm_m_s": {"300 K": [0.076, 0.75, 6.7, 54], "600 K": [0.067, 0.67, 6.4, 53], "900 K": [0.063, 0.63, 6.1, 52]}, "conductivity_over_relaxation_time_by_axis_1e18_per_ohm_m_s": {"best conducting": {"300 K": [0.2, 2.0, 18, 150], "600 K": [0.18, 1.8, 18, 140], "900 K": [0.17, 1.7, 17, 140]}, "second": {"300 K": [0.019, 0.18, 1.4, 13], "600 K": [0.014, 0.14, 1.3, 14], "900 K": [0.013, 0.13, 1.2, 16]}, "third": {"300 K": [0.0075, 0.065, null, null], "600 K": [null, null, null, null], "900 K": [null, null, null, null]}}, "undoped_seebeck_coefficient_microvolt_per_K": {"900 K": -539}, "undoped_seebeck_coefficient_with_scattering_by_density_of_states_microvolt_per_K": {"900 K": -847}, "undoped_seebeck_coefficient_by_axis_microvolt_per_K": {"best conducting": {"900 K": -783}, "second": {"900 K": 148}, "third": {"900 K": 900}}, "undoped_conductivity_over_relaxation_time_1e18_per_ohm_m_s": {"900 K": 0.0009}, "undoped_conductivity_over_relaxation_time_by_axis_1e18_per_ohm_m_s": {"best conducting": {"900 K": 0.0022}, "second": {"900 K": 0.00031}, "third": {"900 K": 0.00022}}, "undoped_carriers_of_each_sign_per_cm3": {"900 K": 1.1e+16}, "fermi_level_above_the_conduction_band_bottom_eV": {"300 K": [-0.07, -0.01, 0.08, 0.4], "600 K": [-0.21, -0.09, 0.05, 0.4], "900 K": [-0.37, -0.19, 0.01, 0.39]}, "conductivity_mass_in_electron_masses": {"300 K": [0.37, 0.38, 0.42, 0.53], "600 K": [0.42, 0.42, 0.44, 0.53], "900 K": [0.45, 0.45, 0.46, 0.54]}, "seebeck_mass_in_electron_masses": {"300 K": [0.86, 0.88, 0.99, 0.57], "600 K": [0.92, 0.93, 0.93, 0.62], "900 K": [0.88, 0.88, 0.87, 0.66]}, "highest_power_factor_over_relaxation_time_1e10_W_per_m_K2_s": {"300 K": 10, "600 K": 23, "900 K": 35}, "doping_at_that_power_factor_per_cm3": {"300 K": 8e+19, "600 K": 2e+20, "900 K": 2e+20}, "seebeck_coefficient_at_that_power_factor_microvolt_per_K": {"300 K": -133, "600 K": -156, "900 K": -165}, "gap_of_these_bands_eV": 1.57}, "ground_state": {"method": "r²SCAN+rVV10", "program": "dft", "energy_above_hull_meV_per_atom": 3, "magnetic_order": "none"}, "notes_on_the_results": {"notes": ["The bands are r²SCAN's, corrected by a fit to HSE06's own levels at 39 k-points. Near the edges the fit misses a point that is left out of it by about 3 meV, on average.", "The bands have a gap of 1.57 eV, against a gap of 1.21 eV in r²SCAN with spin–orbit coupling.", "Within 0.3 eV of their bottom, the conduction bands have minima at the zone-boundary point k = (1, 0, −0.5) (one valley). Here k is in the reciprocal axes of the conventional cell. Valleys with a barrier of under 15 meV between them count as one. Where two bands cross, the interpolation can make the crossing look like a valley.", "The sums count the calculated bands' states within 1.2 eV of the band edges, with BoltzTraP2's limit on the Fermi function's argument (fd._FD_XMAX) set to 60. For the second set, our script finds the mean squared velocity at each energy in bins of 0.005 meV, on up to eight randomly shifted k-meshes.", "BoltzTraP2 interpolated the bands from 1,209 k-points that symmetry leaves distinct, and misses further points near the edges by about 1 meV. The crystal's lattice planes lie up to 10.0 Å apart, so each k-point near a band edge was put on a line of 12 across the zone, at right angles to those planes. As a check, the sums were repeated with lines of half as many, and with a Fourier series that is smoother from one line to the next, each time with other random shifts. That changes the given tables of Seebeck coefficients and conductivities by 1% or less, with a coefficient's size taken as at least 86 μV/K and at most 500. The values along an axis are null wherever it conducts under 2% as well as the best, since the fit's errors of a few meV can exceed the bands' own dispersion along it.", "The undoped values hang on the gap, and the coefficient above all on the assumption that electrons and holes have the same relaxation time. At 900 K they hold only for a perfect crystal, since a real one's defects can outnumber so few carriers. At 300 and 600 K so few carriers cross the gap that they aren't given.", "The values without an axis are for grains of all orientations side by side. In so low a symmetry the axes are the conductivity's principal ones, which are found anew at each doping and temperature. It can conduct under 5% as well along the third as it does at best, so the coefficient there is of little use."]}, "run_times": {"this_property": ["r²SCAN single point, 2 runs (10 atoms): 15 s (48 k-points) and 16 s (180 k-points) on 4 vCPUs (AMD EPYC).", "r²SCAN single point with band energies (10 atoms, 48 k-points, bands at 90 k-points): 9 s on 16 vCPUs (AMD EPYC).", "r²SCAN single point with band energies (10 atoms, 48 k-points, bands at 20 k-points): 14 s on 4 vCPUs (AMD EPYC).", "r²SCAN+SOC single point with band energies, 11 runs (10 atoms, 48 k-points): from 9 s (bands at 10 k-points) to 39 s (bands at 86 k-points) on 16 vCPUs (AMD EPYC), summing to 3.9 min.", "Gaussian-process model of a hybrid's correction to the bands, 3 runs: 2 to 3 s each on 4 vCPUs (AMD EPYC), summing to 7 s.", "HSE06+SOC single point with band energies, 2 runs (10 atoms, 25 k-points, light settings): 70 s (bands at 12 k-points) and 79 s (bands at 18 k-points) on 16 vCPUs (AMD EPYC).", "r²SCAN+SOC single point with band energies, 5 runs (10 atoms, 48 k-points): from 56 s (bands at 126 k-points) to 61 s (bands at 125 k-points) on 16 vCPUs (Intel Xeon), summing to 4.9 min.", "BoltzTraP2, band interpolation and Boltzmann transport, 3 runs (10 atoms, 8 bands): from 35 s to 63 s (both of those: 1,209 irreducible k-points) on 4 vCPUs (AMD EPYC), summing to 2.5 min.", "BoltzTraP2, band interpolation and search for valleys (10 atoms, 8 bands, 587 irreducible k-points): 20 s on 4 vCPUs (AMD EPYC).", "Together these used 3.3 vCPU-hours."]}}